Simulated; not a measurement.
{"material": "amorphous Si₀.₈Tm₀.₂O₁.₉ on Si", "family": "amorphous insulators on silicon, germanium and other cubic channels", "design": {"channel": "Si", "host": "Si", "guest": "Tm", "share": 0.2, "nitrogen": 0}, "what": "one cell of amorphous Si₀.₈Tm₀.₂O₁.₉", "formula": "Tm8O76Si32", "method": "Quenched from the melt with the learned potential PET-MAD, which also gave the vibrations, and relaxed with its cell in r²SCAN (our DFT code). The gap with vibrations is from one snapshot, so its difference from the gap at rest is noisy. A gap is at Γ. It passes over one filled level for every 20 anions, and up to as many empty ones that are spread over fewer than ten atoms. The optical permittivity is from r²SCAN in VASP.", "check_against_measurements": {"summary": "This method failed its check, against internal photoemission from one group on 12 channels and photoemission from seven groups on silicon. Between channels, a change in the insulator's conduction edge over the channel's valence edge was 0.68 eV off (root mean square), where 0.5 was allowed and predicting no change gives 0.70. A change of insulator was 0.69 eV off for electrons, against 0.64, and 0.87 for holes, against 0.92. Without silica, both were about twice as far off as predicting no change. Against internal photoemission, the conduction edges of insulators other than silica lay 0.5 eV too low on silicon, on average, and 0.5 eV too high on germanium. Barriers for holes were 0.7 eV too high on average, and Al₂O₃'s and HfO₂'s on silicon 0.9 to 2.3 eV too high. Nine of the alloy channels weren't compared, SiGe among them. The channel's gap, which the barrier for electrons subtracts, is unchecked, as are the density, the permittivity and the bonds.", "properties": {}}, "known_limit": "Where our DFT code holds a lanthanide's 4f shell in the core, it uses pslibrary's PAW files with an added f projector. That projector was set by agreement with VASP, so a repeat in VASP isn't wholly independent.", "caveats": ["The learned potential treated Tm as Lu. DFT has Tm with its 4f shell in the core, so the edges leave out any 4f levels.", "By our own rule, a cell is partly crystallised if its cations' strongest Bragg peak is over half a perfect crystal's. Glassy ones have 0.15 to 0.4 of it, and some lie between.", "The hybrid's gaps of these glasses can miss those of real films by about 2 eV either way. Silica's is 9.9 eV against a measured 8.9 (Afanas'ev and Stesmans, 2000)."], "quench_ps": 13.8, "partly_crystallised": false, "density_g_cm3": 3.237, "optical_permittivity_zz": 2.327, "gap_ev": {"r2scan": 5.272, "hse06": 6.325, "dielectric_dependent_pbe0": 8.869, "dielectric_dependent_pbe0_with_vibrations": 8.574}, "cations": {"Si": {"anions_around": 4.031, "median_bond_angstrom": 1.629}, "Tm": {"anions_around": 6.25, "median_bond_angstrom": 2.271}}, "largest_force_left_ev_angstrom": 0.028, "structure_from_learned_potential": {"lattice_angstrom": [[12.138, 0.0, 0.0], [0.0, 12.138, 0.0], [0.0, 0.0, 12.138]], "sites_fractional": [["O", 0.7772, 0.1627, 0.8834], ["Tm", 0.8529, 0.6763, 0.6816], ["O", 0.7138, 0.1953, 0.289], ["Si", 0.9306, 0.3788, 0.6695], ["Si", 0.0822, 0.8007, 0.2435], ["O", 0.5979, 0.3869, 0.3062], ["O", 0.4694, 0.2297, 0.5776], ["Si", 0.7044, 0.4406, 0.2405], ["Si", 0.1691, 0.7321, 0.0281], ["O", 0.353, 0.0075, 0.9151], ["O", 0.6644, 0.4685, 0.8051], ["O", 0.8707, 0.1441, 0.4181], ["O", 0.0689, 0.053, 0.3886], ["O", 0.4845, 0.3735, 0.1091], ["Si", 0.2986, 0.8872, 0.8906], ["O", 0.9708, 0.7337, 0.5646], ["O", 0.7739, 0.808, 0.3252], ["Si", 0.0333, 0.0043, 0.6841], ["O", 0.8961, 0.6416, 0.2425], ["O", 0.18, 0.8927, 0.8296], ["O", 0.6412, 0.2659, 0.7139], ["Tm", 0.414, 0.4228, 0.6104], ["O", 0.7078, 0.8399, 0.5291], ["Si", 0.1329, 0.5079, 0.7288], ["O", 0.0824, 0.2714, 0.1581], ["O", 0.9166, 0.2758, 0.7558], ["Si", 0.7705, 0.2226, 0.1733], ["Si", 0.2605, 0.9974, 0.5636], ["O", 0.1623, 0.4549, 0.8492], ["Si", 0.7684, 0.895, 0.4261], ["O", 0.0647, 0.0709, 0.066], ["Si", 0.8451, 0.7652, 0.2215], ["Si", 0.1969, 0.487, 0.9734], ["O", 0.975, 0.0763, 0.5884], ["O", 0.2623, 0.5759, 0.42], ["Si", 0.8751, 0.2646, 0.8815], ["O", 0.466, 0.3912, 0.7712], ["O", 0.9594, 0.8361, 0.2021], ["O", 0.3859, 0.8226, 0.813], ["O", 0.364, 0.9462, 0.6302], ["Tm", 0.8203, 0.9846, 0.7818], ["O", 0.4178, 0.5807, 0.5542], ["Tm", 0.1186, 0.7772, 0.6871], ["O", 0.6075, 0.2955, 0.9191], ["Si", 0.0057, 0.1849, 0.0899], ["O", 0.6755, 0.9941, 0.685], ["Si", 0.922, 0.5347, 0.3133], ["Si", 0.1824, 0.9999, 0.341], ["O", 0.968, 0.2375, 0.9709], ["O", 0.1567, 0.6728, 0.544], ["O", 0.0509, 0.7729, 0.9769], ["O", 0.3117, 0.7415, 0.6308], ["Si", 0.3756, 0.3159, 0.0557], ["Si", 0.3665, 0.1369, 0.2128], ["O", 0.7026, 0.0075, 0.3945], ["O", 0.5351, 0.8153, 0.6567], ["O", 0.622, 0.5268, 0.1761], ["O", 0.0583, 0.4172, 0.6635], ["O", 0.0714, 0.7476, 0.3637], ["Si", 0.9557, 0.0512, 0.4582], ["O", 0.6908, 0.1745, 0.0797], ["O", 0.815, 0.6154, 0.8756], ["O", 0.0113, 0.0661, 0.7989], ["O", 0.1447, 0.7178, 0.1594], ["O", 0.4549, 0.1597, 0.3059], ["O", 0.7933, 0.4858, 0.3344], ["O", 0.7502, 0.8106, 0.7394], ["O", 0.303, 0.4137, 0.0053], ["O", 0.2586, 0.0943, 0.2855], ["Si", 0.2988, 0.4695, 0.3513], ["Si", 0.0988, 0.4002, 0.1865], ["Si", 0.0438, 0.676, 0.4713], ["O", 0.4056, 0.4972, 0.2716], ["O", 0.8959, 0.9321, 0.4491], ["O", 0.772, 0.3574, 0.1635], ["O", 0.0692, 0.6237, 0.7496], ["O", 0.9693, 0.8883, 0.7119], ["O", 0.2586, 0.1258, 0.5479], ["Si", 0.4051, 0.8276, 0.6797], ["Si", 0.2893, 0.6185, 0.5532], ["Si", 0.6567, 0.1778, 0.9523], ["Tm", 0.0451, 0.9595, 0.9386], ["O", 0.2494, 0.9404, 0.4413], ["O", 0.5888, 0.3952, 0.5557], ["O", 0.4136, 0.0615, 0.1122], ["O", 0.8264, 0.3851, 0.9173], ["O", 0.7518, 0.6111, 0.5738], ["O", 0.2178, 0.619, 0.9773], ["O", 0.987, 0.4427, 0.2468], ["O", 0.2653, 0.8251, 0.0064], ["O", 0.3311, 0.3738, 0.44], ["O", 0.6766, 0.1985, 0.5034], ["O", 0.9822, 0.5631, 0.4285], ["Si", 0.66, 0.8666, 0.6529], ["Si", 0.5138, 0.4486, 0.2151], ["Si", 0.5967, 0.2636, 0.5873], ["Tm", 0.3671, 0.2061, 0.445], ["O", 0.8688, 0.4852, 0.7305], ["O", 0.1478, 0.9577, 0.6293], ["O", 0.5616, 0.0829, 0.9395], ["O", 0.1568, 0.9098, 0.2482], ["O", 0.8744, 0.9163, 0.9295], ["O", 0.3986, 0.2199, 0.965], ["O", 0.1062, 0.4639, 0.0689], ["Si", 0.7378, 0.1357, 0.404], ["Si", 0.7902, 0.4899, 0.8412], ["O", 0.3183, 0.2505, 0.1573], ["O", 0.8684, 0.3635, 0.5563], ["Si", 0.5876, 0.3572, 0.8015], ["Tm", 0.8711, 0.7511, 0.9703], ["Si", 0.4323, 0.0907, 0.9819], ["Tm", 0.7386, 0.4648, 0.509], ["O", 0.2465, 0.5212, 0.653], ["O", 0.7799, 0.7598, 0.1093], ["O", 0.892, 0.1724, 0.1617], ["O", 0.2005, 0.4275, 0.2684]]}, "structure_after_r2scan": {"lattice_angstrom": [[11.842, -0.073, -0.054], [-0.073, 12.5, -0.108], [-0.054, -0.108, 12.011]], "sites_fractional": [["O", 0.7693, 0.1808, 0.8958], ["Tm", 0.8666, 0.654, 0.6748], ["O", 0.712, 0.1844, 0.3025], ["Si", 0.9264, 0.3668, 0.6717], ["Si", 0.0754, 0.8171, 0.238], ["O", 0.6136, 0.3889, 0.313], ["O", 0.4563, 0.2392, 0.5825], ["Si", 0.7163, 0.4361, 0.2333], ["Si", 0.156, 0.7339, 0.022], ["O", 0.3459, 0.0063, 0.9283], ["O", 0.6655, 0.4682, 0.8171], ["O", 0.8667, 0.1302, 0.4381], ["O", 0.071, 0.0477, 0.4029], ["O", 0.4819, 0.3522, 0.1198], ["Si", 0.3057, 0.8851, 0.8953], ["O", 0.978, 0.7384, 0.5648], ["O", 0.755, 0.8149, 0.3064], ["Si", 0.0442, 0.9785, 0.6889], ["O", 0.8882, 0.6611, 0.2292], ["O", 0.1915, 0.89, 0.8232], ["O", 0.6335, 0.2681, 0.7237], ["Tm", 0.4145, 0.4286, 0.6096], ["O", 0.7205, 0.8283, 0.5308], ["Si", 0.1317, 0.5007, 0.7186], ["O", 0.0618, 0.2764, 0.1752], ["O", 0.9094, 0.2694, 0.7639], ["Si", 0.7669, 0.2115, 0.1851], ["Si", 0.2681, 0.9839, 0.5628], ["O", 0.1737, 0.4588, 0.8393], ["Si", 0.7615, 0.8874, 0.42], ["O", 0.0725, 0.0789, 0.0674], ["Si", 0.8352, 0.7792, 0.2019], ["Si", 0.2008, 0.4879, 0.968], ["O", 0.9605, 0.0394, 0.6015], ["O", 0.2646, 0.5762, 0.414], ["Si", 0.8734, 0.276, 0.8949], ["O", 0.4608, 0.3982, 0.7752], ["O", 0.9508, 0.8536, 0.1984], ["O", 0.4041, 0.8294, 0.8235], ["O", 0.3721, 0.9304, 0.6284], ["Tm", 0.8379, 0.048, 0.7808], ["O", 0.4249, 0.581, 0.5496], ["Tm", 0.1287, 0.7656, 0.6955], ["O", 0.5987, 0.3048, 0.9304], ["Si", 0.0029, 0.1825, 0.0975], ["O", 0.7074, 0.9719, 0.6974], ["Si", 0.9257, 0.5589, 0.2963], ["Si", 0.1837, 0.0035, 0.341], ["O", 0.9678, 0.237, 0.9782], ["O", 0.1708, 0.6891, 0.5336], ["O", 0.0412, 0.7789, 0.9621], ["O", 0.3238, 0.7294, 0.6483], ["Si", 0.3663, 0.3174, 0.0532], ["Si", 0.3541, 0.1581, 0.215], ["O", 0.6918, 0.9995, 0.4083], ["O", 0.5492, 0.8109, 0.6635], ["O", 0.6255, 0.5056, 0.1625], ["O", 0.0586, 0.4018, 0.6624], ["O", 0.072, 0.7725, 0.3621], ["Si", 0.9517, 0.0347, 0.465], ["O", 0.6745, 0.1787, 0.0917], ["O", 0.8293, 0.6123, 0.8755], ["O", 0.0379, 0.0616, 0.7927], ["O", 0.1309, 0.7294, 0.1547], ["O", 0.4404, 0.1964, 0.3095], ["O", 0.8019, 0.4984, 0.321], ["O", 0.7574, 0.7758, 0.7458], ["O", 0.3155, 0.4257, 0.0031], ["O", 0.2511, 0.1069, 0.2928], ["Si", 0.2976, 0.4675, 0.3514], ["Si", 0.0943, 0.4022, 0.1799], ["Si", 0.0516, 0.694, 0.4639], ["O", 0.4133, 0.4865, 0.278], ["O", 0.8944, 0.9218, 0.4309], ["O", 0.7849, 0.3415, 0.1752], ["O", 0.0607, 0.6096, 0.7323], ["O", 0.9877, 0.8704, 0.7369], ["O", 0.2603, 0.1094, 0.5662], ["Si", 0.4171, 0.8214, 0.6875], ["Si", 0.2949, 0.6202, 0.548], ["Si", 0.6449, 0.1895, 0.9626], ["Tm", 0.0534, 0.9624, 0.9378], ["O", 0.2647, 0.9451, 0.4312], ["O", 0.5911, 0.3897, 0.5598], ["O", 0.4097, 0.0817, 0.1197], ["O", 0.835, 0.3948, 0.9301], ["O", 0.7692, 0.5891, 0.557], ["O", 0.2022, 0.6179, 0.98], ["O", 0.9889, 0.4712, 0.2241], ["O", 0.2621, 0.8194, 0.0046], ["O", 0.3187, 0.3767, 0.4454], ["O", 0.6663, 0.1871, 0.5171], ["O", 0.9938, 0.5842, 0.4108], ["Si", 0.6824, 0.8488, 0.6616], ["Si", 0.5189, 0.4338, 0.2188], ["Si", 0.589, 0.2638, 0.5944], ["Tm", 0.3425, 0.2093, 0.4532], ["O", 0.8685, 0.4715, 0.7331], ["O", 0.1497, 0.9337, 0.6147], ["O", 0.5519, 0.095, 0.9387], ["O", 0.1557, 0.9226, 0.2395], ["O", 0.8746, 0.9524, 0.9152], ["O", 0.382, 0.2216, 0.9607], ["O", 0.1087, 0.4416, 0.053], ["Si", 0.7308, 0.1241, 0.4182], ["Si", 0.7958, 0.4913, 0.8482], ["O", 0.2939, 0.2568, 0.149], ["O", 0.8635, 0.347, 0.557], ["Si", 0.5828, 0.3624, 0.8102], ["Tm", 0.8451, 0.7814, 0.9242], ["Si", 0.4218, 0.0993, 0.9858], ["Tm", 0.74, 0.4481, 0.4902], ["O", 0.2426, 0.5222, 0.6392], ["O", 0.7777, 0.7772, 0.0825], ["O", 0.8847, 0.1539, 0.1619], ["O", 0.1997, 0.4297, 0.2623]]}, "run_times": ["r²SCAN and HSE06 on the channel's crystal in our DFT code (8 atoms): 26 s on 16 vCPUs (Intel Xeon).", "melt, quench and vibrations of the glass with PET-MAD, 6 runs (116 atoms): 1,670 to 2,416 s each on 4 vCPUs (AMD EPYC, Intel Xeon).", "r²SCAN relaxation of the glass in our DFT code, 6 runs (116 atoms): 146 to 759 s each on 16 vCPUs (AMD EPYC, Intel Xeon).", "levels of the glass in our DFT code, once with HSE06 and twice with dielectric-dependent PBE0, 6 runs (116 atoms): 254 to 1,258 s each on 16 vCPUs (AMD EPYC, Intel Xeon).", "melt and quench of the insulator on the channel with PET-MAD, 10 runs (220 atoms): 534 to 1,383 s each on 16 vCPUs (AMD EPYC, Intel Xeon).", "r²SCAN relaxation of the stack in our DFT code, 10 runs (220 atoms): 83 to 177 s each on 16 vCPUs (AMD EPYC, Intel Xeon)."]}